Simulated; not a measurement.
{"formula": "YCuS2", "space_group": "Pnma", "property": "point defect", "of": {"defect": "Zr on Y's site"}, "method": {"name": "DD-RSH-CAM supercell at one k-point, with the atoms held where r²SCAN left them after a search in PBEsol, and corrected for its size", "program": "VASP 6.6.1, with our DFT code for the band gap and the permittivities, and pydefect 0.10.1 for the correction", "known_error": "Seventeen donors' levels were 0.19 eV from measured ones on average, but the six deeper than 0.1 eV were 0.4 off and the worst 1.7."}, "notes": ["Charges from +1 to −3 were calculated, in a supercell of 64 atoms whose images lie 10.1 Å apart. There, at one mean-value k-point, away from Γ, VASP relaxed 19 defect structures with PBEsol, and then, with r²SCAN, the best at each charge that the defect held. A relaxation stops, often at its first step in the second functional, once it is predicted to gain under 4 meV more in the first or 8 meV in the second, and that gain is counted. One that runs out of steps may have up to 50 meV left. The size correction (after Kumagai and Oba) uses a static permittivity of 13.3 to 16.0 by axis.", "Where Zr has a partly filled d or f shell, its levels are less sure, since its structures and spins are r²SCAN's, and a hybrid too can misplace such a shell.", "Each charge's spin was chosen in PBEsol, at a k-point that splits degenerate levels, so a higher one may be the true one. Only the nearest neighbours are listed, so longer bonds may be left out.", "The remaining notes are on the crystal's structure and ground state.", "r²SCAN puts Cu's and Ag's filled d levels too high, so such a compound's gap is typically 0.6 to 1.1 eV too narrow, and can close."], "caution": "Some of these results are doubtful; see the notes after them.", "values": {"host_band_gap_eV": 3.1, "stable_charges": [1, 0, -1], "transition_levels": [{"charges": "+1/0", "above_valence_band_eV": 2.1, "below_conduction_band_eV": 1.0}, {"charges": "0/-1", "above_valence_band_eV": 2.92, "below_conduction_band_eV": 0.18}]}, "structure": {"cell": {"a": 13.454, "b": 3.946, "c": 6.245}, "sites": [["Y", "4c", 0.1345, 0.25, 0.0023], ["Cu", "4c", 0.4565, 0.25, 0.1218], ["S", "4c", 0.2979, 0.25, 0.2562], ["S", "4c", 0.4612, 0.25, 0.7461]], "relaxed_in": "r²SCAN", "starting_structure": "a measured one from the Crystallography Open Database"}, "ground_state": {"method": "r²SCAN", "program": "our DFT code", "energy_above_hull_meV_per_atom": 0, "magnetic_order": "none"}, "notes_on_the_results": {"notes": ["VASP then ran DD-RSH-CAM on six of the defect's structures and on the perfect cell, with the atoms held. Those are the states that were stable in r²SCAN or might become so, and the hybrid hasn't tested any other charge. The valence-band top is the perfect cell's highest level, moved by r²SCAN's step from its k-point to the true top, and the gap of 3.1 eV is DD-RSH-CAM's by our DFT code. DD-RSH-CAM's share of exact exchange falls from 100% at short range to 14% at long range, which is the inverse of the crystal's electronic permittivity, and is half way between at 0.4 Å. In our tests DD-RSH-CAM gives Cu₂O its measured gap, but makes those of CuCl, CuBr and CuI 0.5 to 0.8 eV too wide.", "As the Fermi level rises through the gap, the defect's charge goes from +1 to 0, then −1. (+1/0) lies 2.10 eV above the valence-band top and 1.00 eV below the conduction-band bottom. (0/−1) lies 2.92 eV above the valence-band top and 0.18 eV below the conduction-band bottom.", "Counting from the valence-band top, the study from r²SCAN's energies, in HSE06's gap of 2.7 eV, has (+1/0) at 1.86 eV; (0/−1) unsettled at 2.66 eV. That puts (+1/0) 0.81 eV below HSE06's conduction-band bottom. That study's energy at a charge of 0 isn't plain r²SCAN's, whose self-interaction tends to spread a carrier. The trapped electron's energy is taken from its orbital, as calculated in the same structure without that carrier.", "At a charge of +1, it has 6 S at 2.51 to 2.71 Å, where Y had 6 S at 2.66 to 2.81 Å. At a charge of 0, with one unpaired electron and 83% of the atoms' spin on one Zr, it has 6 S at 2.59 to 2.76 Å, where Y had 6 S at 2.66 to 2.81 Å. At a charge of −1, with two unpaired electrons and 70% of the atoms' spin on one Zr, it has 6 S at 2.60 to 2.80 Å and 2 Cu at 3.14 Å, where Y had 6 S at 2.66 to 2.81 Å and 1 Cu at 3.32 Å.", "With self-interaction taken out, the study in r²SCAN traps an electron 0.81 eV from the conduction-band bottom, at a charge of 0. Methods can differ by half an eV or more on such a carrier, even on one structure.", "Another form of this crystal is 1 meV per atom lower, so this one may be unstable to a distortion that this supercell can't hold."]}, "run_times": {"this_property": ["Our DFT code, r²SCAN DFPT permittivity and Born charges with their ground state (16 atoms, 48 k-points, further k-points of its own for the field's response): 52 s on 16 vCPUs (AMD EPYC).", "Our DFT code, RPA@r²SCAN dielectric matrix at one q-point with its ground state (16 atoms, 4 k-points, 1,383 empty bands, 150 eV screening cutoff): 49 s on 16 vCPUs (AMD EPYC).", "Our DFT code, DD-RSH-CAM single point (16 atoms, 30 k-points): 91 s on 16 vCPUs (AMD EPYC).", "Our DFT code, DD-RSH-CAM's screened stand-in single point with band energies (16 atoms, 30 k-points, bands at 4 k-points): 1.9 min on 16 vCPUs (AMD EPYC).", "Our DFT code, r²SCAN single point (16 atoms, 30 k-points): 10 s on 4 vCPUs (AMD EPYC).", "Our DFT code, HSE06 single point with band energies (16 atoms, 30 k-points, bands at 4 k-points): 1.8 min on 16 vCPUs (AMD EPYC).", "Our DFT code, r²SCAN single point with band energies (16 atoms, 64 k-points, bands at 4 k-points): 16 s on 4 vCPUs (AMD EPYC).", "Our DFT code, r²SCAN DFPT Γ-point phonons, permittivity and Born charges with their ground state (16 atoms, 48 k-points, further k-points of its own for the field's response): 88 s on 16 vCPUs (AMD EPYC).", "pydefect, finite-size charge corrections, 31 runs: 2 to 4 s each on 4 vCPUs, summing to 82 s.", "Its runs, timed or not, include those on the perfect crystal, and the semilocal search for the defect's structures."]}}